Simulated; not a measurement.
{"formula": "NiCrO(PO4)", "space_group": "C2/c", "property": "magnetic ground state among collinear orders", "method": {"name": "r²SCAN+U (U = 2.4 eV on Ni and 1 eV on Cr)", "program": "dft", "known_error": "On oxides and halides with a U in our tests, it told rightly whether a magnet has a net moment or is an antiferromagnet in 158 of 184, missed measured ordered moments by 0.3 μB on average, and gave an order to 10 of 11 that really have none. Its competing phases and elements may have used one too. Put on one zero, their energies agreed within 0.13 meV per atom in nine of ten, but about one magnetic run in fifty ended in another state."}, "notes": ["The moments are spins alone, and a site's is that within a sphere whose radius is about 0.4 of its atom's shortest bond.", "A label such as O1 counts that element's sites, in the structure's order.", "In our tests on oxides, the gap in r²SCAN with a U missed measured ones by 0.5 eV on average, and was about as often too wide as too narrow."], "caution": "Some of these results are doubtful; see the notes after them.", "structure": {"cell": {"a": 7.515, "b": 7.532, "c": 7.095, "beta": 121.72}, "sites": [["Ni", "4a", 0, 0, 0], ["Cr", "4c", 0.25, 0.25, 0], ["P", "4e", 0, 0.3778, 0.25], ["O", "4e", 0, 0.8623, 0.25], ["O", "8f", 0.0672, 0.2552, 0.1259], ["O", "8f", 0.1874, 0.4977, 0.4005]], "relaxed_in": "r²SCAN+U (U = 2.4 eV on Ni and 1 eV on Cr)", "starting_structure": "a calculated one from the Materials Project"}, "values": {"magnetic_order": "ferrimagnetic", "kind_of_order_is_decided_in_this_method": true, "net_moment_μB_per_formula_unit": 1.0, "magnetisation_T": 0.14, "site_moments_μB": {"Ni": -1.69, "Cr": 2.44, "O1": -0.08}, "list_of_orders": [{"order": "the ground state's order (spins opposed in all of the Cr–Ni pairs at 2.66 Å, none of the Ni–Ni pairs at 3.55 Å and none of the Cr–Cr pairs at 5.18 Å)", "energy_meV_per_magnetic_atom": -16.6}, {"order": "spins opposed in half of the Cr–Ni pairs at 2.66 Å, half of the Ni–Ni pairs at 3.55 Å and half of the Cr–Cr pairs at 5.18 Å", "energy_meV_per_magnetic_atom": -15.6}, {"order": "spins opposed in none of the Cr–Ni pairs at 2.66 Å, all of the Ni–Ni pairs at 3.55 Å and all of the Cr–Cr pairs at 5.18 Å", "energy_meV_per_magnetic_atom": -13.7}, {"order": "parallel spins", "energy_meV_per_magnetic_atom": 0}]}, "ground_state": {"method": "r²SCAN+U", "program": "dft", "energy_above_hull_meV_per_atom": 0}, "notes_on_the_results": {"notes": ["By their coarse meshes of k-points, the list's energies can be several meV off.", "Spins are opposed in all of the Cr–Ni pairs at 2.66 Å and in none of the Ni–Ni pairs at 3.55 Å.", "This is the lowest state found from 15 collinear starts. The list's distances and energies, per Ni or Cr atom, are from rougher runs with fewer k-points, on the structure relaxed from parallel spins. With the two compared states relaxed and with the full k-points, this state lies 17.1 meV per Ni or Cr atom below parallel spins. In rougher runs, whose k-points may differ, another magnetic order lies only 1.0 meV per Ni or Cr atom above the one that is given, and has a gap in r²SCAN+U that is about 0.5 eV wider. The list leaves out further states, from −9.7 up."]}}